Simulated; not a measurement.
{"material": "amorphous Ge₄₆Ga₁₂Sb₁₁Se₃₁", "nominal_atomic_percent": {"Ga": 12.0, "Ge": 46.0, "Sb": 11.0, "Se": 31.0}, "how_its_cells_were_made": "A learned potential (a NEP) cooled 6 melts of about 100 atoms (starting temperature 1200 K) at 0.7 K/ps, under 0.3 GPa, and another, PET-MAD, annealed them. VASP, in r²SCAN+rVV10 without spin, then relaxed each glass's atoms and volume at 0 K. The melts were cooled under a load, which was chosen to bring six trial glasses near their measured densities. So fast a quench leaves more disorder than a real glass has, and the composition may really crystallise or unmix.", "cell": "Number 3 of 6. One cell's values scatter about the glass's.", "atoms_in_the_cell": {"Ga": 11, "Ge": 45, "Sb": 11, "Se": 30}, "structure": {"method": "A learned potential's quench, last relaxed in r²SCAN+rVV10 by our DFT code.", "cubic_cell_side_angstrom": 13.588, "positions_angstrom": {"Ga": [[9.02, 7.77, 2.28], [8.66, 11.27, 3.35], [2.77, 7.64, 4.11], [9.07, 3.76, 8.47], [11.93, 6.28, 10.55], [12.12, 8.58, 0.37], [11.6, 0.72, 8.72], [9.72, 8.25, 8.08], [3.93, 10.7, 5.73], [4.87, 10.8, 10.69], [1.5, 9.52, 11.65]], "Ge": [[12.7, 2.92, 9.06], [13.16, 10.01, 8.5], [7.88, 0.11, 6.88], [4.15, 5.06, 10.91], [6.36, 11.9, 3.19], [3.82, 1.99, 12.34], [1.11, 2.49, 10.39], [2.07, 3.37, 6.74], [0.26, 12.51, 5.55], [8.67, 11.58, 12.72], [0.49, 6.32, 9.37], [11.61, 10.07, 10.41], [7.64, 3.7, 13.11], [13.19, 12.47, 7.98], [6.14, 12.76, 9.93], [8.58, 4.32, 4.38], [3.84, 12.1, 0.52], [1.48, 8.64, 9.37], [1.74, 4.79, 10.93], [12.1, 11.44, 1.89], [1.29, 5.9, 13.06], [0.11, 4.63, 7.6], [8.2, 11.91, 8.68], [2.51, 2.53, 0.83], [13.08, 0.75, 4.12], [1.86, 13.33, 7.43], [7.55, 4.65, 2.0], [0.02, 13.34, 1.96], [2.35, 12.81, 2.35], [4.54, 7.36, 11.48], [1.93, 4.78, 1.54], [2.77, 1.74, 8.57], [5.66, 3.1, 3.14], [0.12, 4.31, 3.03], [9.78, 12.05, 1.32], [5.51, 1.04, 8.27], [1.11, 2.59, 4.54], [9.82, 11.78, 10.52], [6.58, 7.32, 13.0], [2.09, 11.34, 4.28], [5.39, 4.71, 8.81], [0.25, 1.69, 0.54], [5.34, 0.44, 13.57], [8.63, 6.07, 7.58], [12.95, 9.07, 2.63]], "Sb": [[3.21, 1.59, 3.19], [4.19, 8.7, 9.14], [4.31, 4.86, 6.28], [11.81, 10.71, 4.48], [6.46, 7.1, 2.1], [6.57, 9.98, 12.73], [6.78, 0.77, 2.21], [12.56, 6.38, 4.27], [5.12, 10.1, 1.64], [10.47, 1.49, 4.08], [9.57, 1.11, 1.36]], "Se": [[2.71, 7.93, 13.14], [0.29, 0.83, 11.92], [7.84, 9.74, 7.76], [3.3, 11.49, 7.94], [8.23, 5.85, 12.13], [6.84, 2.9, 9.5], [9.82, 1.74, 7.32], [10.84, 4.01, 10.34], [10.24, 8.08, 10.53], [1.78, 9.45, 2.66], [4.69, 8.52, 5.23], [7.22, 0.03, 12.05], [12.91, 10.38, 12.47], [2.83, 11.63, 11.9], [5.08, 4.08, 12.94], [10.0, 5.54, 2.54], [12.21, 3.28, 1.41], [11.77, 4.78, 6.21], [5.51, 12.46, 5.32], [9.6, 12.76, 5.15], [11.89, 8.56, 7.09], [5.84, 2.86, 5.58], [9.79, 8.82, 0.28], [9.51, 9.18, 4.24], [10.58, 0.38, 10.88], [12.51, 6.34, 13.04], [7.56, 6.27, 5.44], [6.72, 6.66, 8.93], [1.09, 7.06, 5.66], [3.63, 5.73, 2.88]]}}, "density": {"method": "The volume that VASP's r²SCAN+rVV10 gave after the learned potential's quench.", "known_error": "It was about 4% under the measured density in 32 chalcogenide glasses and films.", "g_per_cm3": 5.13}, "thermal_conductivity": {"method": "Calculated by the harmonic theory of Allen and Feldman, in r²SCAN+rVV10 without spin, by our plane-wave PAW DFT code. That relaxed the cell's atoms again at its volume, to 0.003 eV/Å, and found its force constants by perturbation theory, at 420 eV and Γ. They were interpolated to 4×4×4 wavevectors, with the long-ranged forces of the Born charges. A mode's diffusivity sums its couplings to the others by the heat flux, and we gave that sum's delta function a Gaussian's standard deviation of 0.49 meV, which is four spacings of the lower half of the modes. The modes have Bose–Einstein statistics, and the structure is frozen at every temperature. Anharmonicity, the long free paths of sound waves, any electrons' heat and a film's interfaces are left out.", "known_error": "It usually reads low, and it failed its check on changes. For about 35 chalcogenide glasses and films at room temperature, it gave a median of about 0.75 of the measured value, and 0.6 to 1.15 for eight in ten. Most bulk selenides read about 0.7, as did Ge₂Sb₂Te₅, the best-measured film, while one laboratory's films and two Te-rich glasses mostly read high. It followed the changes among bulk Ge–Ga–Se glasses, but among like tellurides it did worse than assuming none. Other temperatures are unchecked, and many such glasses soften or crystallise below 600 K.", "at_300_k_w_per_m_k": 0.237, "along_x_y_and_z_at_300_k_w_per_m_k": [0.232, 0.262, 0.217], "by_temperature_w_per_m_k": {"100 K": 0.207, "150 K": 0.224, "200 K": 0.231, "250 K": 0.235, "300 K": 0.237, "400 K": 0.239, "500 K": 0.24, "600 K": 0.24}}, "dielectric_response": {"method": "Perturbation theory in r²SCAN+rVV10 by our DFT code, on one shifted k-point, with the ions' part from the harmonic modes at Γ. One soft mode can dominate that part in a cell.", "known_error": "These weren't checked against measurements, and defect levels in a quenched cell's gap can inflate them. In 99 chalcogenide cells the electronic constant was a median 6% above that of a method in VASP, and the static one 9%. In this cell, the program warned that the k-points may be too few for this response.", "electronic_dielectric_constant": 17.5, "static_dielectric_constant": 25.3, "mean_born_charges_e": {"Ga": 2.51, "Ge": 0.76, "Sb": 0.75, "Se": -2.34}}, "run_times": ["r²SCAN+rVV10 relaxation, perturbation theory with a field and Allen–Feldman sums in our DFT code (97 atoms): 2,887 s on 16 vCPUs (AMD EPYC)."]}